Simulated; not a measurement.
{"formula": "BaSe3", "space_group": "P-42_1m", "property": "point defect", "of": {"defect": "O on Se's site", "site": ["Se", "4e", 0.1917, 0.6917, 0.4848]}, "method": {"name": "HSE06 supercell at one k-point, with the atoms held where r²SCAN+rVV10 left them after a search in PBEsol, and corrected for its size", "program": "VASP 6.6.1, with our DFT code for the band gap and the permittivities, and pydefect 0.10.1 for the correction", "known_error": "This sort of defect wasn't checked systematically, but donors' levels deeper than 0.1 eV were 0.3 eV from measured ones on average, and anion vacancies' 0.5 eV; it binds localised holes less deeply than our study in r²SCAN, by up to 2 eV in the widest gaps."}, "notes": ["Charges from +2 to −2 were calculated, in a supercell of 48 atoms whose images lie 10.3 Å apart. There, at one mean-value k-point, away from Γ, VASP relaxed 18 defect structures with PBEsol, and then, with r²SCAN+rVV10, the best at each charge that the defect held. A relaxation stops, often at its first step in the second functional, once it is predicted to gain under 4 meV more in the first or 8 meV in the second, and that gain is counted. One that runs out of steps may have up to 50 meV left. The size correction (after Kumagai and Oba) uses a static permittivity of 12.3 to 13.9 by axis. Of two sites it is on the one that is lowest at a charge of 0, by 0.98 eV in PBEsol. Its other charges were started only there, and on another site its levels may differ.", "VASP then ran HSE06 on six of the defect's structures and on the perfect cell, with the atoms held. Those are the states that were stable in r²SCAN or might become so, and the hybrid hasn't tested any other charge. The valence-band top is the perfect cell's highest level, moved by r²SCAN's step from its k-point to the true top, and the gap of 1.9 eV is HSE06's by our DFT code.", "An electron that might trap itself beside it wasn't sought.", "The remaining notes are on the crystal's structure and ground state.", "The gap in r²SCAN+rVV10 is typically 20 to 30% too narrow, by our tests."], "caution": "Some of these results are doubtful; see the notes after them.", "values": {"stable_charges": null, "transition_levels": null}, "structure": {"cell": {"a": 7.297, "c": 4.233}, "sites": [["Ba", "2a", 0, 0, 0], ["Se", "2c", 0, 0.5, 0.1713], ["Se", "4e", 0.1917, 0.6917, 0.4848]], "relaxed_in": "r²SCAN+rVV10", "starting_structure": "a measured one from the Crystallography Open Database"}, "ground_state": {"method": "r²SCAN+rVV10", "program": "our DFT code", "energy_above_hull_meV_per_atom": 0, "magnetic_order": "none"}, "notes_on_the_results": {"notes": ["Its levels in HSE06 aren't settled, since the study in r²SCAN, with self-interaction taken out, traps a hole on it, and the hybrid binds it less than that study does, and by under 0.6 eV if at all, on a structure from that study.", "Counting from the valence-band top, the study from r²SCAN+rVV10's energies, in the same gap, has (+1/0) at 0.33 eV; (0/−2) at 1.68 eV. That study's energy at a charge of +1 isn't plain r²SCAN's, whose self-interaction tends to spread a carrier. The trapped hole's energy is taken from its orbital, as calculated in the same structure without that carrier.", "These further numbers aren't settled. By HSE06's own states, at +2, +1, 0, −1 and −2, (+2/+1) lies 0.09 eV above the valence-band top, (+1/0) lies 0.17 eV above the valence-band top and (0/−2) lies 0.10 eV below the conduction-band bottom.", "The remaining notes are on the crystal's structure and ground state.", "Learned potentials relaxed some other structures of this formula and put them higher, and DFT didn't calculate them, so one may still be lower."]}, "run_times": {"this_property": ["Our DFT code, r²SCAN single point, 2 runs (8 atoms): 6 s (48 k-points) and 14 s (160 k-points) on 4 vCPUs (Intel Xeon 6975P-C).", "Our DFT code, r²SCAN single point with band energies, 5 runs (8 atoms): from 6 s (48 k-points, bands at 6 k-points) to 34 s (48 k-points, bands at 47 k-points) on 4 vCPUs, summing to 68 s.", "Our DFT code, HSE06 single point with band energies (8 atoms, 64 k-points, bands at 1 k-point): 53 s on 16 vCPUs (AMD EPYC).", "Our DFT code, r²SCAN DFPT Γ-point phonons, permittivity and Born charges with their ground state (8 atoms, 90 k-points, further k-points of its own for the field's response): 52 s on 16 vCPUs (AMD EPYC).", "pydefect, finite-size charge corrections, 35 runs: 2 to 4 s each on 4 vCPUs, summing to 86 s.", "Its runs, timed or not, include those on the perfect crystal, and the semilocal search for the defect's structures."]}}